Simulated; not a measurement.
{"title": "HCl replacing OH on (*O)₃Si(OH), on amorphous SiO₂ with 2.1 OSiMe₃ and 2.1 OH per nm², at site 2", "sort": "exchange of an end group", "process": "chemical etching, by neutral molecules or atoms in a vacuum, with no ions, light or solvent", "equation": "(*O)₃Si(OH) + HCl(g) → (*O)₃SiCl + H₂O(g)", "notation": "A star marks an atom that is bound to the rest of the solid, a dot a dangling bond, and (g) one molecule or atom in the gas.", "surface": "amorphous SiO₂ with 2.1 OSiMe₃ and 2.1 OH per nm². The values are those of this slab's site 2 alone, and a glass's other sites can differ widely, even with the same formula.", "molecules": ["HCl, hydrogen chloride"], "series": [{"series": "A molecule breaks one of a surface atom's bonds (the proton's relay: none; the surface: amorphous SiO₂ with 2.1 OSiMe₃ and 2.1 OH per nm²; the site: 2; the bond: to OH; the atom's end groups: (OH); the atom's bonds to the solid: 3)", "what_changes": "the etchant", "here": "HCl"}, {"series": "A molecule breaks one of a surface atom's bonds (the etchant: HCl; the proton's relay: none; the atom's end groups: (OH); the atom's bonds to the solid: 3; the kind of bond: an end group's)", "what_changes": "the surface and its site", "here": "amorphous SiO₂ with 2.1 OSiMe₃ and 2.1 OH per nm²; site 2; (*O)₃Si(OH); bond to OH"}], "method": {"slab": "The slab was cut from a glass that the learned potential PET-MAD-S 1.6 quenched from the melt, and that r²SCAN+rVV10 relaxed to zero stress. Its lower part is held, and the cut bonds there are capped with H or OH. That potential chose which silanols to condense, and annealed the top, and r²SCAN+rVV10 then chose among several forms. SiMe₃ took the place of H in half of the silanols. For this record DFT relaxed all but the 34 held atoms of the slab's 137 (Si₃₂C₉H₃₆O₆₀), in a periodic cell of 12.05 by 12.04 Å at 91° (1.45 nm²) that is 27.5 Å high. The cell's sides and the held atoms' places were set beforehand, with our DFT code, another plane-wave PAW code.", "dft": "Plane-wave PAW DFT in VASP 6.6.1, with a cutoff of 500 eV, the Γ point alone, Gaussian smearing of 0.01 eV and a dipole correction. Each gas is one molecule in a box, at the same cutoff. The PAW datasets are VASP's C_GW_new, Cl_h, H_GW, O_GW_new and Si, whose projectors are applied in real space on slabs. Structures were converged on r²SCAN+rVV10's own forces, to 0.03 eV/Å unless a doubt says otherwise, by our optimiser, in which a learned potential only chooses the next point. Each energy is then a single point from a fresh start, with its total moment held at a whole number. Where a closed shell on a slab had orbitals that polarise easily, or a narrow gap, a start with opposed moments was tried too, and a triplet if that won, if the gap was narrow or, in r²SCAN+rVV10, if one atom had filled and empty levels close together. A molecule with a small gap was tried at other total moments. Other methods began from r²SCAN+rVV10's moments, and on a slab kept an open shell's total. The lowest state is given, and that search can miss a lower one. The values in HSE06-D3(BJ), rev-vdW-DF2 and RPBE are such single points on r²SCAN+rVV10's structures, and not those methods' own minima or saddles. RPBE has no dispersion term, so can put a state that dispersion binds, as it does a large adsorbed molecule, far too high. Short launches in RPBE start each run, seed its spins, and print the charges of r²SCAN+rVV10's orbitals, which they then hold still. Their energies and forces, of which VASP can warn, aren't used. HSE06's exact exchange is on VASP's coarser grid (PRECFOCK = Fast), which by an estimate puts about 1% of such cases off by 0.02 to 0.05 eV, or over 10% of a small value.", "search": "Paths were searched with the potential PET-MAD (PET-MAD-S 1.6, learned from r²SCAN without spin), with D3(BJ) added. From 1 choice of reacting atoms it relaxed 99 poses with the bonds half made, tried to climb from 5 of them to saddles, and drove the bonds from 10 other starts, and found 14 paths, repeats included. 2 of the lowest paths were then tried in DFT. The record gives one that runs downhill from the gas if there is one, and otherwise the lowest, preferring those without side reactions. Each saddle has a negative curvature in DFT, and was followed down on both sides. A lower path, or another reaction altogether, may exist. Any barrier between the gas and the path's start wasn't searched for in DFT. Beside those counts, a second search from 23 new starts, with another learned potential, offered DFT one further path. The path that is given came from it. The lowest product was also sought by a second search, from new starts. DFT also relaxed an adsorbed form that an earlier search had met on this surface, for this step or another. That gave the adsorbed complex.", "clusters": "A value “on a cluster” is the slab's in HSE06-D3(BJ), plus the named method's less HSE06-D3(BJ)'s on H9ClO8Si2, which is cut from each structure around the reacting atoms, with H on its 7 cut bonds. A gas is its own cluster. Those runs are PySCF's, all-electron and scalar-relativistic (X2C), with density fitting and no counterpoise correction. The functionals are in x2c-TZVPPall with added diffuse functions, and the VV10 and rVV10 terms are evaluated on densities that were converged without them. CCSD(T) is on restricted Hartree–Fock orbitals in x2c-TZVPPall, with a frozen core, and without the empty natural orbitals that MP2 and HSE06 hardly fill. MP2 adds those orbitals and the step to x2c-QZVPPall with diffuse functions, without extrapolating. Whatever the cluster leaves out, such as most of a molecule's binding by dispersion, stays the hybrid's. As a test of the cut, the change from r²SCAN+rVV10 to HSE06-D3(BJ) in the reaction energy differs by 0.02 eV between cluster and slab, or 6% of that value. In six steps of deposition, ωB97M-V's values on a cluster lay a mean 0.07 eV (6%) from its values on the whole slab in our DFT code, mostly binding more, and 0.19 eV (25%) for one adsorption.", "zero_point_terms": "They are harmonic, from the vibrations of 8 atoms at and around the reacting bonds, with all the others held. DFT's are from central differences of 0.03 Å, which soften the turning of an X–H, so that a free H₂'s or HF's reads up to about 200i cm⁻¹. "}, "known_errors": ["Where 17 saddles from the same search were set against experiments, mostly for small molecules on silicon and metals, r²SCAN+rVV10's energy from the gas was off by 0.38 eV on average (70% of their mean size), and too low in 16. Against seven measured activation energies of eliminations from silanes, halodisilanes and germanes in the gas, r²SCAN+rVV10 with zero-point terms was off by 0.18 eV on average (8%), and missed our mark on the changes between like reactions (0.28 eV off, or about 100% of their mean size). On those molecules ωB97M-V (7%) and CCSD(T) (5%) met our marks. The highest step of one atom's removal didn't predict the measured activation energies of eight whole etches of Si and SiO₂, and missed our mark. Three of those, all by halogens or their atoms, had a stage for which no path to a stable product was found, and the other five were off by 0.8 eV on average (about 80%). These checks, and any counts of repeated searches, are from calculations in our DFT code, another code. The quickest 26 of 28 steps that were searched afresh in both codes had the same sort of outcome, though in one a search found only a part of the path. Their r²SCAN+rVV10 barriers and other energies differed by a mean 0.018 eV (under 2%), and by at most 0.05 eV but for two reaction energies (0.13 and 0.28 eV), whose searches probably found different products. The other 2 weren't compared.", "In a random 44 steps with a whole barrier, a harder search from another seed moved that by a mean 0.04 eV (3%), and lowered no highest saddle by over 0.05 eV, but in two it found only a barrier 0.3 or 0.5 eV (5 or 48%) higher. Of eight with a partial or stray path, it lowered one by 1.05 eV (75% of those barriers' mean). Of 11 with no barrier, it gave a saddle in one. ", "Energies are electronic ones, extrapolated to no smearing, with no zero-point, thermal or entropy terms and no spin–orbit coupling. They hold for this slab and coverage, and the slab's size wasn't varied for this case."], "doubts": ["This is one patch of 1.5 nm² of one glass, whose sites differ from each other and from other patches'. It has strained small rings, and hollows about 5 Å deep."], "reacting_bonds": {"mechanism_searched": "The reacting Si atom gains Cl, and the O atom from which it parts gains H.", "site_and_mechanism": "directly", "bonds_to_form": ["Si69–Cl138", "O90–H139"], "bonds_to_break": ["Cl138–H139", "Si69–O90"]}, "outcome": "Two saddles were found on the path.", "values": [{"quantity": "barrier", "definition": "The energy of saddle 2 less that of the adsorbed complex. It's the path's largest rise from a minimum to a later saddle. The path itself starts 0.14 eV above the latter, and no barrier between those two was calculated.", "eV": {"r²SCAN+rVV10": 1.37, "CCSD(T) on a cluster": null, "HSE06-D3(BJ)": 1.42, "rev-vdW-DF2": 1.34, "RPBE": 1.88, "ωB97M-V on a cluster": null}, "agreement": "The slab's 3 methods with dispersion span 0.08 eV, or 6% of r²SCAN+rVV10's value.", "zero_point_term_to_add_eV": {"r²SCAN+rVV10": 0.08}}, {"quantity": "saddle's energy from the gas", "definition": "The energy of saddle 2 less that of the reactants apart. It's negative where the saddle lies below the gas's level.", "eV": {"r²SCAN+rVV10": 0.97, "CCSD(T) on a cluster": 1.15, "HSE06-D3(BJ)": 1.01, "rev-vdW-DF2": 0.95, "RPBE": 1.73, "ωB97M-V on a cluster": 1.02}, "agreement": "The slab's 3 methods with dispersion agree on the sign, and span 0.06 eV, or 6% of r²SCAN+rVV10's value. RPBE, without dispersion, has the same sign as r²SCAN+rVV10.", "zero_point_term_to_add_eV": {"r²SCAN+rVV10": 0.14}}, {"quantity": "reverse barrier", "definition": "The energy of saddle 2 less that of the path's end. It's the largest such rise on the way back from the path's end.", "eV": {"r²SCAN+rVV10": 0.6, "CCSD(T) on a cluster": 0.59, "HSE06-D3(BJ)": 0.57, "rev-vdW-DF2": 0.49, "RPBE": 0.27, "ωB97M-V on a cluster": 0.57}, "agreement": "The slab's 3 methods with dispersion span 0.11 eV, or 18% of r²SCAN+rVV10's value.", "zero_point_term_to_add_eV": {"r²SCAN+rVV10": -0.02}}, {"quantity": "adsorption energy", "definition": "The energy of the adsorbed complex less that of the reactants apart. It's negative where the gas binds, before it reacts. Only places near the reacting sites were searched.", "eV": {"r²SCAN+rVV10": -0.4, "CCSD(T) on a cluster": null, "HSE06-D3(BJ)": -0.41, "rev-vdW-DF2": -0.38, "RPBE": -0.16, "ωB97M-V on a cluster": null}, "agreement": "The slab's 3 methods with dispersion agree on the sign, and span 0.03 eV, or 7% of r²SCAN+rVV10's value. RPBE, without dispersion, has the same sign as r²SCAN+rVV10.", "zero_point_term_to_add_eV": {"r²SCAN+rVV10": 0.06}}, {"quantity": "reaction energy", "definition": "The energy of the products apart less that of the reactants apart. It's negative where the step releases energy. The surface after was relaxed from this path's end, and may not be in its lowest form.", "eV": {"r²SCAN+rVV10": 0.37, "CCSD(T) on a cluster": 0.38, "HSE06-D3(BJ)": 0.3, "rev-vdW-DF2": 0.36, "RPBE": 0.52, "ωB97M-V on a cluster": 0.35}, "agreement": "The slab's 3 methods with dispersion agree on the sign, and span 0.07 eV, or 19% of r²SCAN+rVV10's value. RPBE, without dispersion, has the same sign as r²SCAN+rVV10.", "zero_point_term_to_add_eV": {"r²SCAN+rVV10": 0.04}}, {"quantity": "reaction energy before anything leaves", "definition": "The energy of the path's end less that of the reactants apart.", "eV": {"r²SCAN+rVV10": 0.37, "CCSD(T) on a cluster": 0.56, "HSE06-D3(BJ)": 0.44, "rev-vdW-DF2": 0.46, "RPBE": 1.46, "ωB97M-V on a cluster": 0.44}, "agreement": "The slab's 3 methods with dispersion agree on the sign, and span 0.09 eV, or 24% of r²SCAN+rVV10's value. RPBE, without dispersion, has the same sign as r²SCAN+rVV10.", "zero_point_term_to_add_eV": {"r²SCAN+rVV10": 0.17}}, {"quantity": "desorption energy of what leaves", "definition": "The energy of the products apart less that of the path's end. It includes the surface's relaxation afterwards, and no barrier to it was searched for.", "eV": {"r²SCAN+rVV10": 0.0, "CCSD(T) on a cluster": -0.18, "HSE06-D3(BJ)": -0.14, "rev-vdW-DF2": -0.11, "RPBE": -0.94, "ωB97M-V on a cluster": -0.1}, "agreement": "The slab's 3 methods with dispersion span 0.14 eV.", "zero_point_term_to_add_eV": {"r²SCAN+rVV10": -0.12}}], "rate_constants": {"about": "log₁₀ of rates in s⁻¹ over one saddle at one site, by harmonic transition-state theory. Each takes its method's energies, and r²SCAN+rVV10's quantum vibrations of the atoms that the zero-point terms cover, with those under 50 cm⁻¹ raised to that. The spread is that of the methods with dispersion. It isn't the whole error, since tunnelling, other paths, anharmonic motion and the other atoms' entropy are left out. None is given where a barrier is too low for the theory, or from a molecule that the method binds by under 3kT. They haven't been checked against measurements, and aren't rates of growth or etching.", "tables": [{"of": "From the gas over saddle 2. It's for a free site and an ideal gas at 1 Torr, and holds while adsorbed molecules mostly desorb again. None is given where they would mostly fill the site.", "rates": [{"celsius": 25, "log10_per_second": {"r²SCAN+rVV10": -16.4, "CCSD(T) on a cluster": -19.5, "HSE06-D3(BJ)": -17.1, "rev-vdW-DF2": -16.2, "RPBE": -29.2, "ωB97M-V on a cluster": -17.2}, "spread_in_decades": 3.3}, {"celsius": 250, "log10_per_second": {"r²SCAN+rVV10": -8.4, "CCSD(T) on a cluster": -10.2, "HSE06-D3(BJ)": -8.8, "rev-vdW-DF2": -8.3, "RPBE": -15.7, "ωB97M-V on a cluster": -8.9}, "spread_in_decades": 1.9}, {"celsius": 600, "log10_per_second": {"r²SCAN+rVV10": -4.1, "CCSD(T) on a cluster": -5.2, "HSE06-D3(BJ)": -4.3, "rev-vdW-DF2": -4.0, "RPBE": -8.5, "ωB97M-V on a cluster": -4.4}, "spread_in_decades": 1.2}]}, {"of": "From the adsorbed complex over saddle 2. The molecule can desorb instead, so this doesn't rank gases by how readily they react.", "rates": [{"celsius": 25, "log10_per_second": {"r²SCAN+rVV10": -12.7, "HSE06-D3(BJ)": -13.6, "rev-vdW-DF2": -12.2, "RPBE": -21.4}, "spread_in_decades": 1.4}, {"celsius": 250, "log10_per_second": {"r²SCAN+rVV10": -2.2, "HSE06-D3(BJ)": -2.7, "rev-vdW-DF2": -1.9, "RPBE": null}, "spread_in_decades": 0.8}, {"celsius": 600, "log10_per_second": {"r²SCAN+rVV10": 3.4, "HSE06-D3(BJ)": 3.1, "rev-vdW-DF2": 3.6, "RPBE": null}, "spread_in_decades": 0.5}]}]}, "notes": ["A separate search over sites and conformers found no product of this equation alone that lies more than 0.05 eV below this path's.", "CCSD(T) on a cluster gave no energy for the adsorbed complex. That calculation wasn't run.", "ωB97M-V on a cluster gave no energy for the adsorbed complex. That calculation wasn't run."], "states": {"about": "All of these are r²SCAN+rVV10's, unless a key names another method. An atom's number is its place in the cell, and a bonded neighbour is any atom within about 1.3 times the sum of the covalent radii, which at a saddle can be a mere contact. Energies count from the surface before the step, with any arriving gas far away. An imaginary wavenumber is from DFT's curvature along a direction that the optimiser's model gave, so its size is roughly a lower limit. Stiff vibrations are the harmonic ones above 1300 cm⁻¹, of the atoms around the reacting bonds alone. A slab's gap and edges are those of the whole thin slab at its k-points, surface states and underside included, so they aren't the material's own. Where a molecule has no bound empty level, its LUMO is a state of its box. The dipole is the whole cell's, and is positive where its positive end is on top. Bader's charges are from VASP's smooth valence density, in basins that critic2 found, and in tests lay up to 0.23 e from those of our DFT code (about 6% of Si's, and 10% of H's). ", "in_order": [{"state": "the surface before the step", "is": "a minimum", "lengths_Å": {"Si69–O90": 1.62}, "stiff_vibrations_per_cm": [3728], "bonded_neighbours_Å": {"Si69": "O77 1.60, O76 1.61, O90 1.62, O58 1.65", "O90": "H91 0.97, Si69 1.62"}, "bader_charges_e": {"Si69": 3.23, "O90": -1.47}, "gap_eV": {"r²SCAN+rVV10": 5.6, "HSE06-D3(BJ)": 6.5}, "band_edges_from_the_vacuum_eV": {"r²SCAN+rVV10": {"highest_filled": -7.0, "lowest_empty": -1.4}, "HSE06-D3(BJ)": {"highest_filled": -7.68, "lowest_empty": -1.18}}, "dipole_e_Å": -0.08}, {"state": "the arriving gas", "is": "a molecule of HCl", "lengths_Å": {"Cl138–H139": 1.28}, "stiff_vibrations_per_cm": [2979], "bonded_neighbours_Å": {"Cl138": "H139 1.28", "H139": "Cl138 1.28"}, "bader_charges_e": {"Cl138": -0.3, "H139": 0.3}, "homo_lumo_gap_eV": {"r²SCAN+rVV10": 7.79, "HSE06-D3(BJ)": 8.3}}, {"state": "the adsorbed complex", "is": "a minimum off the path, the lowest that was found with the gas whole, which may lie at another site", "energy_eV": -0.4, "lengths_Å": {"Cl138–H139": 1.31, "H139–O92": 1.76, "H139–Si72": 2.83}, "stiff_vibrations_per_cm": [2494, 3723], "bonded_neighbours_Å": {"Si72": "O94 1.59, O70 1.62, O92 1.64, O60 1.64", "O92": "H93 0.97, Si72 1.64", "Cl138": "H139 1.31", "H139": "Cl138 1.31"}, "bader_charges_e": {"Si72": 3.24, "O92": -1.5, "Cl138": -0.45, "H139": 0.41, "sum over the atoms from the gas": -0.04}, "gap_eV": {"r²SCAN+rVV10": 5.44, "HSE06-D3(BJ)": 6.33}, "dipole_e_Å": -0.36}, {"state": "the path's start", "is": "a minimum", "energy_eV": -0.26, "lengths_Å": {"Si69–Cl138": 3.83, "O90–H139": 1.99, "Cl138–H139": 1.29, "Si69–O90": 1.64}}, {"state": "saddle 1", "is": "a saddle", "energy_eV": 0.71, "lengths_Å": {"Si69–Cl138": 2.57, "O90–H139": 1.04, "Cl138–H139": 1.84, "Si69–O90": 1.75}, "angles_deg": {"H139–Cl138–Si69": 58, "O90–Si69–Cl138": 71, "Cl138–H139–O90": 127, "Si69–O90–H139": 103}, "imaginary_wavenumber_per_cm": 232, "stiff_vibrations_per_cm": [2609, 3147], "bonded_neighbours_Å": {"Si69": "O76 1.60, O77 1.60, O58 1.70, O90 1.75, Cl138 2.57", "O90": "H91 1.00, H139 1.04, Si69 1.75", "Cl138": "Si69 2.57", "H139": "O90 1.04"}, "bader_charges_e": {"Si69": 3.2, "O90": -1.48, "Cl138": -0.72, "H139": 0.69}, "gap_eV": {"r²SCAN+rVV10": 5.05, "HSE06-D3(BJ)": 5.93}, "dipole_e_Å": -0.46}, {"state": "intermediate 1", "is": "a minimum", "energy_eV": 0.62, "lengths_Å": {"Si69–Cl138": 2.25, "O90–H139": 0.98, "Cl138–H139": 2.28, "Si69–O90": 1.8}}, {"state": "saddle 2", "is": "a saddle", "energy_eV": 0.97, "lengths_Å": {"Si69–Cl138": 2.11, "O90–H139": 0.97, "Cl138–H139": 2.45, "Si69–O90": 2.53}, "angles_deg": {"H139–Cl138–Si69": 79, "O90–Si69–Cl138": 72, "Cl138–H139–O90": 98, "Si69–O90–H139": 103}, "stiff_vibrations_per_cm": [1601, 3551, 3733], "bonded_neighbours_Å": {"Si69": "O76 1.60, O77 1.62, O58 1.68, Cl138 2.11", "O90": "H139 0.97, H91 0.98", "Cl138": "Si69 2.11", "H139": "O90 0.97"}, "bader_charges_e": {"Si69": 3.14, "O90": -1.32, "Cl138": -0.74, "H139": 0.66}, "gap_eV": {"r²SCAN+rVV10": 5.38, "HSE06-D3(BJ)": 6.32}, "dipole_e_Å": -0.13}, {"state": "the path's end", "is": "a minimum", "energy_eV": 0.37, "lengths_Å": {"Si69–Cl138": 2.05, "O90–H139": 0.98, "Cl138–H139": 3.41, "Si69–O90": 4.64}, "stiff_vibrations_per_cm": [1631, 3380, 3704], "bonded_neighbours_Å": {"Si69": "O77 1.59, O76 1.60, O58 1.63, Cl138 2.05", "O90": "H91 0.97, H139 0.98, Si57 2.08", "Cl138": "Si69 2.05", "H139": "O90 0.98"}, "bader_charges_e": {"Si69": 3.17, "O90": -1.39, "Cl138": -0.75, "H139": 0.71}, "gap_eV": {"r²SCAN+rVV10": 5.81, "HSE06-D3(BJ)": 6.68}, "dipole_e_Å": 0.18, "other_bonds_since_the_reactants": "Si57–O90 formed"}, {"state": "the surface after the step", "is": "a minimum", "lengths_Å": {"Si69–Cl138": 2.03}, "bonded_neighbours_Å": {"Si69": "O77 1.59, O76 1.60, O58 1.64, Cl138 2.03", "Cl138": "Si69 2.03"}, "bader_charges_e": {"Si69": 3.17, "Cl138": -0.75}, "gap_eV": {"r²SCAN+rVV10": 5.66, "HSE06-D3(BJ)": 6.55}, "band_edges_from_the_vacuum_eV": {"r²SCAN+rVV10": {"highest_filled": -6.98, "lowest_empty": -1.31}, "HSE06-D3(BJ)": {"highest_filled": -7.65, "lowest_empty": -1.1}}, "dipole_e_Å": -0.01}, {"state": "the leaving gas", "is": "a molecule of H₂O", "lengths_Å": {"O90–H139": 0.96}, "stiff_vibrations_per_cm": [1637, 3782, 3885], "bonded_neighbours_Å": {"O90": "H139 0.96, H91 0.96", "H139": "O90 0.96"}, "bader_charges_e": {"O90": -1.25, "H139": 0.62}, "homo_lumo_gap_eV": {"r²SCAN+rVV10": 7.2, "HSE06-D3(BJ)": 7.96}}]}, "structures": {"about": "Positions in Å of the reacting groups and the atoms that hold them, with the vacuum along +z. The minima and saddles are r²SCAN+rVV10's. The slab is periodic in its plane, so two bonded atoms may be printed a cell apart.", "the path's start": "Si57 11.40 10.63 12.80; O58 5.84 11.27 12.69; Si69 5.93 11.25 14.33; O76 4.56 10.67 14.93; O77 6.01 12.76 14.86; O90 7.13 10.28 14.86; H91 7.97 10.29 14.38; Cl138 6.71 10.74 18.05; H139 7.02 10.38 16.85", "saddle 1": "Si57 11.42 10.63 12.79; O58 5.88 11.19 12.76; Si69 5.95 11.28 14.46; O76 4.58 10.61 14.93; O77 5.93 12.86 14.67; O90 7.33 10.20 14.53; H91 7.95 10.16 13.76; Cl138 6.73 11.11 16.90; H139 7.64 10.30 15.52", "saddle 2": "Si57 11.40 10.65 12.79; O58 6.07 11.15 12.93; Si69 5.91 11.42 14.58; O76 4.53 10.70 14.97; O77 5.76 13.03 14.58; O90 7.47 9.42 14.48; H91 7.86 9.56 13.60; Cl138 6.87 11.23 16.46; H139 8.17 9.66 15.11", "the path's end": "Si57 11.32 10.56 12.92; O58 5.89 11.27 12.74; Si69 5.88 11.37 14.37; O76 4.50 10.79 14.95; O77 6.00 12.88 14.85; O90 9.99 9.28 13.86; H91 9.28 9.77 14.30; Cl138 7.32 10.21 15.27; H139 9.94 8.34 14.15"}, "run_times": ["search for the step's paths with the learned potential PET-MAD and D3(BJ) (139 atoms): 1,775 s on 16 vCPUs (AMD EPYC).", "starts for a second search with the learned potential PET-MAD and D3(BJ) (139 atoms): 561 s on 8 vCPUs (AMD EPYC).", "searches for saddles and their ends with a learned potential, and not DFT (139 atoms): 43 s on one shared H100.", "single points on a second search's paths with the learned potential PET-MAD and D3(BJ) (139 atoms): 102 s on 4 vCPUs (Intel Xeon).", "search for the lowest product with the learned potential PET-MAD and D3(BJ) (139 atoms): 482 s on 16 vCPUs (AMD EPYC).", "first guesses at the step's saddles with the learned potential PET-MAD and D3(BJ) (139 atoms): 491 s on 16 vCPUs (AMD EPYC).", "relaxations with a learned potential, and not DFT (136 atoms): 22 s on one shared H100.", "checks of the proposed structures with the learned potential PET-MAD and D3(BJ) (139 atoms): 59 s on 8 vCPUs (Intel Xeon).", "single points of a molecule or a capped cluster in HSE06-D3(BJ), ωB97M-V, r²SCAN+rVV10, in a triple-zeta basis, in PySCF, 4 runs (2 to 18 atoms): 6 to 201 s each on 8 vCPUs (AMD EPYC, Intel Xeon).", "CCSD(T) of a molecule or a capped cluster in a triple-zeta basis, with MP2 in a quadruple-zeta one, in PySCF, 5 runs (17 to 20 atoms): 1,042 to 2,696 s each on 16 vCPUs (AMD EPYC, Intel Xeon).", "CCSD(T) of a molecule or a capped cluster in a triple-zeta basis, with MP2 in a quadruple-zeta one, in PySCF, 2 runs (2 to 3 atoms): 8 s each on 8 vCPUs (AMD EPYC, Intel Xeon).", "single points of a molecule or a capped cluster in HSE06-D3(BJ), ωB97M-V, r²SCAN+rVV10, in a triple-zeta basis, in PySCF, 3 runs (20 atoms): 108 to 145 s each on 16 vCPUs (AMD EPYC)."]}